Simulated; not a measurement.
{"formula": "SnCl2", "space_group": "Pnma", "property": "the band gap in LAK, TASK, mTASK or HLE17, semilocal stand-ins for a hybrid", "method": {"name": "a meta-GGA made for gaps, starting from the crystal as relaxed in r²SCAN+rVV10", "program": "VASP 6.6.1", "settings": {"functional": "HLE17"}, "run_in": "HLE17", "in_general": "Each meta-GGA is self-consistent on the ground state's structure and magnetic order, without spin–orbit coupling. In our tests against measured gaps, mean errors for s–p semiconductors and wide-gap insulators were: TASK +0.1 and −0.5 eV, mTASK +0.4 and +0.5, LAK −0.2 and −2.4, HLE17 −0.3 and −1.7, and r²SCAN −0.6 and −2.5. All were low for oxides with empty d shells, and TASK averaged −0.7 in oxides and fluorides. VASP gives the levels, and our own scripts find the band edges. Any check in GPAW calls Libxc through a wrapper of our own for LAK and HLE17, and makes some of its PAW files afresh.", "caveats": ["HLE17's authors scaled its exchange and correlation empirically, partly to match semiconductors' measured band gaps, and this crystal may have been among those used."]}, "structure": {"cell": {"a": 7.828, "b": 4.315, "c": 9.305}, "sites": [["Sn", "4c", 0.2306, 0.25, 0.0708], ["Cl", "4c", 0.0226, 0.25, 0.848], ["Cl", "4c", 0.143, 0.25, 0.4222]], "relaxed_in": "r²SCAN+rVV10", "starting_structure": "a measured one from the Crystallography Open Database"}, "values": {"band_gap_in_HLE17_in_eV": 4.01, "excess_of_the_least_direct_gap_over_the_band_gap_in_HLE17_in_eV": 0.14}, "notes_on_the_results": {"notes": ["Band gap in HLE17, by VASP, on the structure that r²SCAN+rVV10 gave: 4.01 eV, indirect, from a point near k = (0, 0.33, 0) to the zone-boundary point k = (0.5, 0, 0.5). The least direct gap is 4.15 eV, at a point near k = (0.41, 0, 0.11). Here k is in the reciprocal axes of the conventional cell.", "Band gap in r²SCAN+rVV10 itself, by our DFT code in the ground state: 3.37 eV, indirect, from a point near k = (0, 0.33, 0) to the zone-boundary point k = (0.5, 0, 0.5)."]}, "run_times": {"this_calculation": ["VASP, HLE17 ground state and band-edge search (12 atoms, 36 k-points): 4.6 min on 16 vCPUs (AMD EPYC)."]}}